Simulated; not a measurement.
{"formula": "YMgRhIn3", "space_group": "Pmma", "property": "plasma frequency and Fermi velocity", "method": {"name": "r²SCAN", "program": "The DFT code and BoltzTraP2 26.3.1", "known_error": "In our tests on 28 metals, its plasma frequencies missed the measured ones by 13% in the median and were mostly too high, most of all in the magnets Fe and FeSn, at 1.7 and 2.6 times the measured."}, "notes": ["BoltzTraP2 interpolated the bands from 924 irreducible k-points. The sums over the Fermi surface are at 300 K, without spin–orbit coupling. The plasma frequency is Drude's, unscreened. All electrons are taken to have one mean free path λ, which isn't calculated. Correlations that make electrons heavier are left out."], "values": {"plasma_frequency_eV": 3.8, "rms_fermi_velocity_1e5_m_per_s": 6.05, "resistivity_times_mean_free_path_1e-16_ohm_m2": 21.6, "lowest_plasma_frequency_eV": 3.61, "highest_plasma_frequency_eV": 3.97, "resistivity_times_mean_free_path_along_best_axis_1e-16_ohm_m2": 20.0, "resistivity_times_mean_free_path_along_worst_axis_1e-16_ohm_m2": 24.5}, "structure": {"cell": {"a": 8.371, "b": 4.255, "c": 7.295}, "sites": [["Y", "2e", 0.25, 0, 0.3987], ["Mg", "2a", 0, 0, 0], ["Rh", "2e", 0.25, 0, 0.7931], ["In", "2f", 0.25, 0.5, 0.0588], ["In", "4j", 0.056, 0.5, 0.6909]], "relaxed_in": "r²SCAN", "starting_structure": "a calculated one, made by putting other elements into a structure from the Materials Project or the Crystallography Open Database and relaxing it with the learned potential PET-OMat"}, "ground_state": {"method": "r²SCAN", "program": "dft", "energy_above_hull_meV_per_atom": 0, "magnetic_order": "none"}, "notes_on_the_results": {"notes": ["The plasma frequency is 3.97 eV along b, 3.82 along a and 3.61 along c, with a root mean square of 3.80. On their own k-mesh, these sums have 0.33 states per eV and atom at the Fermi level.", "The resistivity times λ is 20.0 × 10⁻¹⁶ Ω m² along b, 20.7 along a and 24.5 along c, with a harmonic mean of 21.6."]}, "run_times": {"this_property": ["r²SCAN single point with band energies, 7 runs (12 atoms, 168 k-points): from 7 s (bands at 69 k-points) to 26 s (bands at 320 k-points) on 16 vCPUs (AMD EPYC), summing to 2.2 min.", "BoltzTraP2, band interpolation and Boltzmann transport, 4 runs (12 atoms, 6 bands): from 4 s (69 irreducible k-points) to 8 s (924 irreducible k-points) on 4 vCPUs (AMD EPYC), summing to 20 s.", "Together these used 37 vCPU-minutes."]}}